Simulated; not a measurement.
{"formula": "Tl2CeNp2S6", "space_group": "C2/m", "property": "relaxed structure and formation energy", "method": {"name": "r²SCAN+rVV10", "program": "dft", "known_error": "On compounds of Pa to Cm in our tests, with or without rVV10, it missed over 50 measured formation enthalpies by 0.07 to 0.08 eV per atom and 147 volumes by 2.2% on average."}, "notes": ["A learned potential took the relaxation's first steps, and DFT finished it. No distortion of lower symmetry was looked for, except any that an order of spins or orbitals brings, so the crystal may be unstable against one.", "The values with spin–orbit coupling rest on a further run, with no atom moved and the spins started along c. All the others leave it out. With Pa to Cm we haven't tested the coupling's effect on the formation energy against measurement, and it can differ much between functionals and between programs.", "The hull is built from a list of measured and predicted phases of these elements, in the same method. Most of those were relaxed by a learned potential and then loosely by DFT, which in a few left the potential's cell as it was.", "In our tests the cohesive energies of Th to Cm missed by up to 1 eV per atom.", "Without spin–orbit coupling, which lowers free atoms of Tl, Pb, Bi and Po, the cohesive energy is too high.", "A label such as S1 counts that element's sites, in the structure's order.", "The formation energy is relative to hcp Tl, fcc Ce, α-Np and orthorhombic S₈.", "Our list of phases has no other structure of this formula, so none was compared.", "r²SCAN leaves the 4f electron of trivalent Ce at the Fermi level, which can make an insulator a metal. A partly filled 4f shell has several states in r²SCAN, and a calculation can end in one that is up to 0.1 eV per atom above the lowest.", "A partly filled 5f shell has several states in r²SCAN, and a calculation can end in one that is up to 0.1 eV per atom above the lowest, with another gap and another ranking of the magnetic orders.", "The moments on neptunium are the spins alone, without the orbital moment, which opposes the spin and is usually as large or larger. The real moments on neptunium, and their order, may be quite different, or they may vanish.", "Neptunium has no stable isotope, so this crystal is radioactive.", "Its two gaps alone don't show whether spin–orbit coupling has inverted the bands.", "r²SCAN+rVV10 can choose the wrong magnetic order, or give one to a crystal that really has none.", "The moment on Ce is the spin alone, without the orbital moment, which opposes the spin and is usually larger."], "caution": "Some of these results are doubtful; see the notes after them.", "values": {"formation_energy_eV_per_atom": -1.631, "energy_above_hull_meV_per_atom": 67, "cohesive_energy_eV_per_atom": 5.03, "band_gap_eV": 0.17, "gap_is_direct": false, "least_direct_gap_eV": 0.24, "density_g_per_cm3": 6.32, "volume_Å3_per_atom": 29.04, "magnetic_order": "ferromagnetic", "kind_of_order_is_decided_in_this_method": false, "net_moment_μB_per_formula_unit": 8.0, "formation_energy_with_spin_orbit_eV_per_atom": -1.578, "band_gap_with_spin_orbit_eV": 0.08, "dimensions_of_bonding": 3, "is_polar": false, "nearest_neighbours_Å": {"Ce–S": 2.77, "Np–S": 2.77, "Tl–S": 3.23}, "neighbours": {"Tl": "6 S (2 at 3.23 and 4 at 3.24 Å) [TlS₆ octahedron, angles 78 to 103°]", "Ce": "6 S (2 at 2.77 and 4 at 2.78 Å) [CeS₆ octahedron, angles 85 to 95°]", "Np": "6 S (2 at 2.77 and 4 at 2.78 Å) [NpS₆ octahedron, angles 85 to 95°]", "S1": "1 Ce at 2.77 Å, 2 Np at 2.78 Å and 2 Tl at 3.24 Å", "S2": "2 Np at 2.77 and 2.78 Å, 1 Ce at 2.78 Å and 2 Tl at 3.23 and 3.24 Å"}, "lowest_mixture_of_other_formulas": [{"formula": "Tl4NpS4", "space_group": "C2/m", "share_of_atoms": 0.409, "formation_energy_eV_per_atom": -0.96, "structure_is_from": "Alexandria"}, {"formula": "Ce2NpS5", "space_group": "Pnma", "share_of_atoms": 0.364, "formation_energy_eV_per_atom": -2.255, "structure_is_by_analogy": true}, {"formula": "Np2S3", "space_group": "Pnma", "share_of_atoms": 0.227, "formation_energy_eV_per_atom": -2.137, "structure_is_from": "the Materials Project"}], "energy_above_that_mixture_meV_per_atom": 67}, "structure": {"cell": {"a": 7.071, "b": 12.246, "c": 7.745, "beta": 107.69}, "sites": [["Tl", "4g", 0, 0.1676, 0], ["Ce", "2c", 0, 0, 0.5], ["Np", "4h", 0, 0.3342, 0.5], ["S", "4i", 0.265, 0, 0.3005], ["S", "8j", 0.2317, 0.168, 0.6982]], "relaxed_in": "r²SCAN+rVV10", "before_relaxation": {"source": "a calculated one from the Alexandria database", "space_group": "C2/m", "cell": {"a": 7.035, "b": 12.238, "c": 7.869, "beta": 107.22}, "sites": [["Tl", "4g", 0, 0.1666, 0], ["Ce", "2c", 0, 0, 0.5], ["Np", "4h", 0, 0.3342, 0.5], ["S", "4i", 0.2763, 0, 0.3074], ["S", "8j", 0.2328, 0.1724, 0.6922]]}}, "notes_on_the_results": {"notes": ["One compound that might be among its lowest competing phases, CeNpS₃ (from Alexandria, space group Pnma, with 20 atoms in its primitive cell), went uncalculated, so the energy above the hull may be too low.", "Another state ties with parallel spins, which are shown by convention.", "Through its 6 S, Tl shares edges with 3 Tl, 2 Ce and 4 Np, and corners with 2 Ce and 4 Np. Through its 6 S, Ce shares edges with 4 Tl and 6 Np, and corners with 4 Tl. Through its 6 S, Np shares edges with 4 Tl, 3 Ce and 3 Np, and corners with 4 Tl.", "The magnetic order is undecided, since the lowest states are too close to rank with confidence.", "The band gap is indirect, from a point near k = (0.36, 0.31, −0.06) to the zone-boundary point k = (0, 1, 0.5). Both edges of the gap belong to the majority spin. The least direct gap within one spin lies at a point near k = (0, 0.92, 0.49). r²SCAN puts the filled 5f levels of neptunium too high and the empty ones too low, so the real gap may be much wider than r²SCAN's. Here k is in the reciprocal axes of the conventional cell.", "A run with spin–orbit coupling can settle in several states, so it was started both afresh and from the saved density of a run without the coupling. The start from the density gives the values with the coupling, since it ended 59 meV per Ce or Np atom below the fresh start, which had no gap, or one under 0.05 eV. These starts can't rule out a still lower state. Each run that read the density was on the DFT code, and its time includes a repeat of the run that saved it."]}, "run_times": {"relaxation_and_ground_state": ["The learned potential PET-OMat, first guess at the structure, which DFT may not use (11 atoms): 9 s on 4 vCPUs (AMD EPYC).", "r²SCAN+rVV10 single point (11 atoms, 30 k-points, spin-polarised): 3.3 min on 4 vCPUs (Intel Xeon).", "r²SCAN+rVV10 single point, 15 runs (spin-polarised): from 31 s (11 atoms, 63 k-points, light settings) to 22 min (44 atoms, 16 k-points, light settings) on 16 vCPUs, summing to 54 min.", "r²SCAN+rVV10 relaxation, 4 runs (spin-polarised): from 3.8 min (11 atoms, 135 k-points, 2 steps) to 12 min (22 atoms, 144 k-points, 2 steps) on 16 vCPUs (Intel Xeon), summing to 26 min.", "r²SCAN+rVV10 relaxation, 3 runs (22 atoms, spin-polarised): from 56 min (64 k-points, 8 steps) to 4.7 h (144 k-points, 15 steps) on 32 vCPUs (Intel Xeon), summing to 7.4 h.", "r²SCAN+rVV10 relaxation, with its SCF unconverged, 3 runs (22 atoms, spin-polarised): from 7.2 min to 12 min (both of those: 64 k-points) on 16 vCPUs, summing to 27 min.", "r²SCAN+rVV10 single point with band energies, 4 runs (11 atoms, spin-polarised): from 83 s (36 k-points, bands at 19 k-points) to 4.1 min (288 k-points, bands at 24 k-points) on 16 vCPUs, summing to 11 min.", "r²SCAN+rVV10+SOC single point with band energies (11 atoms, 36 k-points, bands at 19 k-points): 9.4 min on 16 vCPUs (Intel Xeon).", "r²SCAN+rVV10+SOC single point with band energies, 2 runs (11 atoms, 36 k-points): 8.8 min (bands at 19 k-points) and 21 min (with a search for the band edges over many further k-points) on 4 vCPUs (Intel Xeon).", "Together these used 274 vCPU-hours."]}}